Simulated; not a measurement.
{"formula": "BiInSn2S5", "space_group": "Cmc2_1", "property": "Bader charges", "method": {"name": "r²SCAN+rVV10, with Bader's analysis of the density", "program": "our DFT code", "known_error": "In our tests on over 100 crystals, our DFT code's and VASP's mean charges of an element differed by 0.01 e in the median, and by about 0.3 e at most, in perchlorates, where our DFT code's match a calculation with all the electrons."}, "notes": ["Sites are numbered by element in the order of the structure's list, and are given only where an element's atoms differ by 0.05 e or more.", "A Bader charge is not an oxidation state: in a salt it's usually smaller, and in an alloy it also counts how the atoms share the space.", "Our own script averages the atoms' charges, and gives any maximum of the density on a bond between two like atoms of a non-metal or metalloid to those atoms.", "The values leave out spin–orbit coupling.", "The remaining notes are on the crystal's structure and ground state.", "Without spin–orbit coupling, the gap in r²SCAN+rVV10 of a compound of Pb, Bi or Po can be far wider than the real one, as it is in PbTe and Bi₂Te₃.", "With spin–orbit coupling a gap in r²SCAN+rVV10 is usually too narrow, so it needn't be nearer the real one than the gap without."], "values": {"mean_charges_e": {"Bi": 1.34, "In": 1.3, "Sn": 1.08, "S": -0.96}, "charges_of_unlike_sites_e": {"S1": -0.92, "S2": -0.99, "S3": -0.96, "S4": -1.0, "S5": -0.93}, "mean_basin_volumes_Å3": {"Bi": 21.4, "In": 17.6, "Sn": 24.2, "S": 27.3}}, "structure": {"cell": {"a": 3.944, "b": 17.639, "c": 12.888}, "sites": [["Bi", "4a", 0, 0.2023, 0], ["In", "4a", 0, 0.4598, 0.4087], ["Sn", "4a", 0, 0.1331, 0.292], ["Sn", "4a", 0, 0.1327, 0.646], ["S", "4a", 0, 0.0361, 0.0248], ["S", "4a", 0, 0.2875, 0.6574], ["S", "4a", 0, 0.3219, 0.3503], ["S", "4a", 0, 0.3567, 0.0042], ["S", "4a", 0, 0.4682, 0.749]], "relaxed_in": "r²SCAN+rVV10", "starting_structure": "a calculated one from the Alexandria database"}, "ground_state": {"method": "r²SCAN+rVV10", "program": "our DFT code", "energy_above_hull_meV_per_atom": 62, "magnetic_order": "none"}, "run_times": {"this_property": ["Our DFT code, r²SCAN+rVV10 single point with Bader charges (18 atoms, 120 k-points): 24 s on 16 vCPUs (AMD EPYC)."]}}